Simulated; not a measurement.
{"formula": "ThTa4O12", "space_group": "I4/mmm", "property": "effective masses", "method": {"name": "r²SCAN without spin–orbit coupling or phonons, as the bare bands' conductivity masses, averaged over each edge's carriers at 300 K", "program": "The DFT code and BoltzTraP2 26.3.1"}, "notes": ["A carrier's mass is the harmonic mean over directions.", "The distance to the next band is the least at one k-point, among the states within 0.1 eV of the edge.", "In reality an actinide's 5f bands are much changed by spin–orbit coupling and by correlation, which are left out, so the figures for any edge that is made of them are only a rough guide.", "Coordinates of k are in the reciprocal axes of the conventional cell.", "The remaining notes are on the crystal's structure and ground state.", "The gap in r²SCAN is typically 20 to 30% too narrow, by our tests."], "caution": "Some of these results are doubtful; see the notes after them.", "values": {"electron_mass_mₑ": 0.52, "electron_masses_by_direction_mₑ": {"in the ab plane": 0.48, "along c": 0.63}, "electron_density_of_states_mass_mₑ": 0.51, "effective_density_of_conduction_states_at_300_K_per_cm3": 9e+18, "conduction_bottom_at": "zone-boundary point k = (1, 0, 0)", "distance_to_the_next_conduction_band_eV": 0.52, "hole_mass_mₑ": 3.1, "hole_masses_by_direction_mₑ": {"in the ab plane": 2.9, "along c": 3.8}, "hole_density_of_states_mass_mₑ": 3.1, "effective_density_of_valence_states_at_300_K_per_cm3": 1.4e+20, "valence_top_at": "Γ", "distance_to_the_next_valence_band_eV": 0.24}, "structure": {"cell": {"a": 7.86, "c": 7.753}, "sites": [["Th", "2a", 0, 0, 0], ["Ta", "8f", 0.25, 0.25, 0.25], ["O", "8h", 0.2692, 0.2692, 0], ["O", "16n", 0, 0.2386, 0.2097]], "relaxed_in": "r²SCAN", "starting_structure": "a calculated one from the Alexandria database"}, "ground_state": {"method": "r²SCAN", "program": "dft", "energy_above_hull_meV_per_atom": 57, "magnetic_order": "none"}, "notes_on_the_results": {"on_the_method": {"known_error": "We have no test on bands as narrow as its holes', whose masses depend strongly on the functional, and whose real carriers often hop as small polarons."}}, "run_times": {"this_property": ["r²SCAN single point with band energies, 2 runs (17 atoms, 32 k-points): 14 s (bands at 17 k-points) and 15 s (bands at 30 k-points) on 4 vCPUs (Intel Xeon).", "r²SCAN single point with band energies, 4 runs (17 atoms, 32 k-points): from 21 s (bands at 162 k-points) to 26 s (bands at 320 k-points) on 16 vCPUs (Intel Xeon), summing to 94 s.", "BoltzTraP2, band interpolation and Boltzmann transport (17 atoms, 6 bands, 332 irreducible k-points): 8 s on 4 vCPUs (AMD EPYC).", "Together these used 28 vCPU-minutes."]}}